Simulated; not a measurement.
{"property": "capture of carriers at a defect's level", "host": "α-Al₂O₃", "formula": "Al2O3", "space_group": "R-3c", "defect": "Ga on a site of Al next to a vacancy of Al", "symbol": "Ga_Al–v_Al", "level": "(-2/-3)", "series": ["Capture at the levels of Ga_Al–v_Al in α-Al₂O₃", "Capture at the (-2/-3) level of Ga_Al in α-Al₂O₃, alone and with a neighbouring defect", "Capture at the (-2/-3) level of v_Al in α-Al₂O₃, alone and with a neighbouring defect"], "method": "Every value is calculated by DFT, and not measured, in our plane-wave PAW DFT code. Each is under its method's name: the screened hybrid HSE06; DD-r²SCAN, which is r²SCAN with a share of 1/ε∞ = 0.322 of unscreened exact exchange; the middle-range hybrid HISS; or plain r²SCAN, whose gap is too narrow. The cell has 190 sites, on r²SCAN's lattice, with one mean-value k-point and smooth cutoffs centred on 510 eV (HSE06 and HISS) and 540 eV (DD-r²SCAN and r²SCAN). Each charge's start came from a search of many sites, shapes and spins in r²SCAN and HSE06, on an earlier build. HSE06 relaxed those starts. To find two states that a downhill path joins, one charge's structure is then given the other charge and relaxed. Each method relaxed both states at those spins, and followed each along the line through the minima, with closed shells kept unpolarised. Lower electronic states were searched for at both minima's structures, and not at the other points. The points take a looser SCF tolerance than the default, which moved a test's energy by under 0.2 meV. Where the carrier leaves its orbital on the defect, the difference of the two curves is extended as a straight line. Levels have Kumagai and Oba's correction (Phys. Rev. B 89, 195205), and count from that method's own band edges. The ions beyond the cell are added, as a second vibration that a point charge displaces, to the relaxation energies, Huang–Rhys factors, light, barriers and cross-sections. Cross-sections follow Alkauskas, Yan and Van de Walle (Phys. Rev. B 90, 075202), on each method's anharmonic curves. All take HSE06's electron–phonon coupling with the bands within 26 meV of the edge, uncorrected for the cell's charge, and a point charge's Sommerfeld factor at HSE06's harmonic mean mass. That analysis is by our own code. There is no spin–orbit coupling, dispersion term, vibrational entropy or narrowing of the gap by vibrations.", "lab_check": {"result": "This kind missed most of the marks that were set before it was compared with measurements. Only its levels passed. The figures are HSE06's, mostly for Si, Ge and GaN, and no gate oxide or silicon nitride was checked.", "levels": "Passed in HSE06 and DD-r²SCAN, and missed in the other two. 55 of 57 were found, and missed by 0.13 eV on average (10% of the gap), and by up to 0.67. DD-r²SCAN's missed by 0.13, HISS's by 0.18 and r²SCAN's by 0.28. Differences within a host missed by 0.14 eV, which is 90% of their mean size, though those over 0.2 eV had the right sign in 93% of pairs. The only three in oxides (Ga₂O₃ and ZnO) were all about 0.4 eV too shallow (34 to 71% of their depth). HSE06's gaps of GaN and AlN are 8% too narrow, and the other hybrids' 5 to 16% too wide. Oxides' gaps may be further off.", "relaxation_energies": "Missed. 20 were too large by 0.17 eV on average (53% of the measured mean), as an offset and not a factor, and the other hybrids' were larger still. In GaN about 0.07 eV of that comes from how the measured ones are defined. Changes within a host were good to 28%, and those over 0.1 eV had the right sign in 96% of pairs. Ten phonon energies were 37% too low, largely as they leave out the ions beyond the cell.", "light": "Missed. All 16 energies were too low, by 0.45 eV on average (17%; DD-r²SCAN's missed by 12% and HISS's by 11%) and by up to 1.3 in ZnO, though changes over 0.2 eV within a host all had the right sign. Ten widths in GaN were within 11% on average, but their order was unreliable.", "cross_sections": "Missed badly. 30 of 44 got a value. The 16 that release under three times their relaxation energy were off by a median factor of 10, and by up to 10⁵. The other 14 were off by a median factor of about 6,000, and by up to 10¹⁰ or more, nearly all too low, as were all 7 at attractive centres.", "barriers": "Missed. The cross-sections' own had a value for only 11, which missed by 0.02 eV on average, or as much as their size. Of the 16 classical barriers on the curves, 8 were under 0.1 eV, and the rest were 0.12 to 2.3 eV. So a high barrier or a small cross-section here doesn't show that the real capture is slow."}, "known_error": "A random sample, of 69 levels of 25 defects, was repeated in HSE06 in a cell about twice as large, at one k-point. In gaps over 2 eV the levels moved by 0.3% of the gap on average, the relaxation energies by 1.5% of their mean and the barriers by 5% of theirs. In narrower gaps those were 1.3%, 7% and 27%, the last mostly in a few cases. Cross-sections typically moved under twofold, but at worst by over 10⁵ (in Ge). By the later, fuller set of those repeats, about one in nine distances between the minima, and one in seven Huang–Rhys factors, moved by 10% or more. Searching 26 crossings in all coordinates changed their barriers by about 20% of their mean, and lowered 5 by over 0.1 eV. In a small cell, VASP's HSE06 repeated 172 sums of the two relaxation energies to 0.3% of their mean in the wider gaps, and to 0.5% in the narrower. In one more it ended in another electronic state, and was 55% higher. A barrier that rests on an extended curve is rough. Searching 61 defects again, with three times the random moves, found a lower state at 7 of their 183 stable charges (4%).", "definitions": "Q is the mass-weighted distance along the straight line from the higher charge's minimum (x = 0) to the lower's (x = 1). A charge's relaxation energy is its energy at the other's structure above its own minimum. Its phonon energy is from the cell's curvature along Q about that minimum, and its Huang–Rhys factor counts the phonons in its relaxation. A barrier on the curves is the least classical energy at which the two states meet, with the carrier at its band's edge. Tunnelling or a crossing off the line can make a real activation energy far lower, and a repulsive centre's field adds to it. Marcus's is (released − λ)²/4λ, for the mean relaxation energy λ, where the two are within twofold. A capture is inverted if it releases more than the final charge's relaxation energy. Light's energies are vertical ones, between the level and that band's edge. They're given where they lie in the gap and both charges keep the carrier on the defect, and don't show that it glows. A width is at half height, for a Gaussian. It takes one vibration along the line for all those in the cell, and so is narrower than they would give wherever soft and stiff ones both take part. A cross-section is for direct capture by many phonons alone, into one final structure, and is the coefficient over √(3kT/m), with the density-of-states mass. It leaves out capture through excited or hydrogen-like states, other vibrations, Auger capture and light, so a real one can be far larger. The carrier is taken to be in its band, though many oxides trap holes by themselves. A host's atom between the sites, with an empty site beside it, has sometimes just swung aside by about 1 Å, with its bonds whole. A small v is a vacancy.", "notes_with_values_in_HSE06_unless_they_name_another_method": ["Some of these results are doubtful; see the notes after them."], "band_gap_eV": {"HSE06": 8.11, "DD-r²SCAN": 10.15, "HISS": 9.45, "r²SCAN": 7.15}, "level_above_valence_band_eV": {"HSE06": 1.88, "DD-r²SCAN": 2.96, "HISS": 2.41, "r²SCAN": 1.24}, "distance_between_the_minima_u½Å": {"HSE06": 1.53, "DD-r²SCAN": 1.63, "HISS": 1.63, "r²SCAN": 0.65}, "longest_move_of_an_atom_Å": {"HSE06": 0.17, "DD-r²SCAN": 0.19, "HISS": 0.19, "r²SCAN": 0.05}, "part_of_each_relaxation_energy_from_ions_beyond_the_cell_eV": 0.39, "states": [{"charge": -2, "net_spin_μB": 1, "structure_in_HSE06": "One Al lies between the sites, with 6 O at 1.90 to 1.94 Å. One Ga lies on a 6-fold site of Al, with 6 O at 1.81 to 2.19 Å. A 6-fold site of Al is empty, 1.94 Å from the Al and 2.60 Å from the Ga. A 6-fold site of Al is empty, 1.91 Å from the Al and 5.06 Å from the Ga. The two empty sites are 3.85 Å apart. Those two atoms are 3.55 Å apart.", "relaxation_is_a_rough_one_from_an_extended_curve_in": "HSE06", "relaxation_energy_eV": {"HSE06": 1.19, "DD-r²SCAN": 1.58, "HISS": 1.57, "r²SCAN": 0.56}, "phonon_energy_meV": {"HSE06": 58, "DD-r²SCAN": 62, "HISS": 62, "r²SCAN": 59}, "Huang_Rhys_factor": {"HSE06": 17.0, "DD-r²SCAN": 23.0, "HISS": 23.0, "r²SCAN": 6.4}}, {"charge": -3, "net_spin_μB": 0, "structure_in_HSE06": "One Al lies between the sites, with 6 O at 1.90 to 1.92 Å. One Ga lies on a 6-fold site of Al, with 6 O at 1.80 to 2.18 Å. A 6-fold site of Al is empty, 1.94 Å from the Al and 2.61 Å from the Ga. A 6-fold site of Al is empty, 1.91 Å from the Al and 5.06 Å from the Ga. The two empty sites are 3.85 Å apart. Those two atoms are 3.55 Å apart.", "relaxation_energy_eV": {"HSE06": 1.53, "DD-r²SCAN": 1.71, "HISS": 1.72, "r²SCAN": 0.62}, "phonon_energy_meV": {"HSE06": 65, "DD-r²SCAN": 67, "HISS": 67, "r²SCAN": 66}, "Huang_Rhys_factor": {"HSE06": 21.0, "DD-r²SCAN": 23.0, "HISS": 23.0, "r²SCAN": 7.0}}], "electron_capture": {"reaction": "Ga_Al–v_Al(-2) + e⁻ → Ga_Al–v_Al(-3)", "centre": "repulsive", "energy_released_eV": {"HSE06": 6.24, "DD-r²SCAN": 7.19, "HISS": 7.04, "r²SCAN": 5.92}, "barrier_on_the_curves_eV": {"HSE06": "over 2.5", "DD-r²SCAN": "over 2.5", "HISS": "over 2.5", "r²SCAN": "over 2.5"}, "Marcus's_barrier_eV": {"HSE06": "over 2.5", "DD-r²SCAN": "over 2.5", "HISS": "over 2.5", "r²SCAN": "over 2.5"}, "emitted_light_eV": {"HSE06": 4.71, "DD-r²SCAN": 5.48, "HISS": 5.32, "r²SCAN": 5.3}, "its_width_at_0_K_eV": {"HSE06": 0.81, "DD-r²SCAN": 0.83, "HISS": 0.84, "r²SCAN": 0.57}, "absorbed_light_that_frees_the_carrier_eV": {"DD-r²SCAN": 8.77, "HISS": 8.6, "r²SCAN": 6.47}, "doubts_on_the_cross_section": "In HSE06 the capture releases over three times its relaxation energy, where one vibration gives far too little, and other routes usually take over. The coupling along the line is very weak, as it is where symmetry forbids it, so other vibrations, or a band just past the edge, may carry the capture.", "direct_multiphonon_cross_section_at_300_K_cm²": {"HSE06": "under 1e-24", "DD-r²SCAN": "under 1e-24", "HISS": "under 1e-24", "r²SCAN": "under 1e-24"}, "in_HSE06": {"coupling_eV_per_u½Å": 0.0031, "coupling_taken_at": "Ga_Al–v_Al(-2)", "Sommerfeld_factor_at_300_K": 0.00023}}, "hole_capture": {"reaction": "Ga_Al–v_Al(-3) + h⁺ → Ga_Al–v_Al(-2)", "centre": "attractive", "energy_released_eV": {"HSE06": 1.88, "DD-r²SCAN": 2.96, "HISS": 2.41, "r²SCAN": 1.24}, "barrier_rests_on_an_extended_curve_in": "HSE06, DD-r²SCAN, HISS and r²SCAN", "Marcus's_barrier_eV": {"HSE06": 0.05, "DD-r²SCAN": 0.26, "HISS": 0.09, "r²SCAN": 0.18}, "emitted_light_eV": {"DD-r²SCAN": 1.38, "HISS": 0.84, "r²SCAN": 0.68}, "its_width_at_0_K_eV": {"DD-r²SCAN": 0.75, "r²SCAN": 0.52}, "absorbed_light_that_frees_the_carrier_eV": {"HSE06": 3.4, "DD-r²SCAN": 4.67, "HISS": 4.13, "r²SCAN": 1.85}, "doubts_on_the_cross_section": "A value over 2.0e-14 cm² passes what s-wave scattering allows at 300 K, so it only shows that the capture is very fast.", "direct_multiphonon_cross_section_at_300_K_cm²": {"HSE06": 9.2e-14, "DD-r²SCAN": 1.5e-15, "HISS": 4.8e-14, "r²SCAN": 9.3e-15}, "its_range_among_the_hybrids_in_decades": 1.8, "in_HSE06": {"coupling_eV_per_u½Å": 0.054, "coupling_taken_at": "Ga_Al–v_Al(-2)", "Sommerfeld_factor_at_300_K": 46.0, "coefficient_at_300_K_cm³_per_s": 7.3e-07, "cross_section_cm²": {"150 K": 1.6e-13, "450 K": 7.8e-14}, "its_activation_energy_near_300_K_eV": -0.01}}, "agreement_between_methods": {"the_level_lies": {"in the gap's lower half": "HSE06, DD-r²SCAN, HISS and r²SCAN"}, "the_lower_barrier_on_the_curves_is": {"the hole's": "HSE06, DD-r²SCAN, HISS and r²SCAN"}, "the_electron's_capture_is": {"inverted": "HSE06, DD-r²SCAN, HISS and r²SCAN"}, "the_hole's_capture_is": {"inverted": "HSE06, DD-r²SCAN, HISS and r²SCAN"}, "range_of_λ_among_the_hybrids_as_percent_of_its_mean": 19}, "atoms_in_HSE06": {"orbital_that_takes_the_carrier": "By Löwdin's projections at x = 0.5 and one k-point, which can make like atoms differ, it has 65% on O15 (mostly p) and 12% on O18 (mostly p), and 4% on the half of the atoms that is furthest from the defect.", "bonds_and_near_distances_that_change_most_Å_from_-2_to_-3": ["O17–Al3 1.944 → 2.100", "Al2–O15 1.997 → 1.847", "Al3–O15 1.886 → 1.758", "Al2–O16 1.872 → 1.974", "Al4–O15 1.864 → 1.763", "Al4–O19 1.868 → 1.953", "O3–O15 4.087 → 4.020", "O2–O15 2.986 → 2.938", "O1–O2 3.939 → 3.983"], "shortest_distances_between_a_vacancy's_neighbours_Å": ["O–O 2.61 → 2.62 (2.53 in the perfect crystal)", "O–O 2.63 → 2.67 (2.53 in the perfect crystal)", "O–O 2.67 → 2.68 (2.53 in the perfect crystal)", "O–O 2.68 → 2.68 (2.53 in the perfect crystal)", "O–O 2.68 → 2.68 (2.53 in the perfect crystal)", "O–O 2.71 → 2.68 (2.53 in the perfect crystal)"], "columns": "atom | place at x = 0, in Å from the defect's middle | move to x = 1, in Å | moments at x = 0 and 1, in μB | Bader charges likewise", "nearest_atoms": ["Al1 | -0.56 -0.31 -0.62 | 0.00 0.00 0.00 | 0.00 0.00 | 2.58 2.58", "Ga1 | 1.67 0.94 1.84 | 0.01 0.01 0.00 | 0.00 0.00 | 2.05 2.05", "O1 | 0.92 -0.41 2.79 | 0.04 0.01 -0.01 | 0.01 0.00 | -1.56 -1.57", "O2 | -2.20 -0.22 0.38 | -0.01 0.02 -0.02 | 0.01 0.00 | -1.72 -1.73", "O3 | 0.35 1.05 0.33 | 0.00 0.00 -0.01 | 0.00 0.00 | -1.65 -1.65", "O4 | 1.09 -0.44 -1.57 | 0.00 0.01 -0.01 | 0.00 0.00 | -1.72 -1.73", "O5 | -1.48 -1.69 -1.58 | 0.00 0.00 0.00 | 0.00 0.00 | -1.72 -1.73", "O6 | -1.29 1.17 -1.58 | 0.00 0.00 -0.01 | 0.00 0.00 | -1.72 -1.72", "O7 | 0.16 -1.82 0.37 | 0.01 0.01 -0.01 | 0.01 0.00 | -1.72 -1.72", "O8 | 1.06 2.58 2.64 | 0.01 0.01 0.00 | 0.00 0.00 | -1.62 -1.62", "O9 | 3.50 0.93 2.66 | 0.01 0.00 0.00 | 0.00 0.00 | -1.64 -1.64", "O10 | 2.59 -0.22 0.48 | 0.01 0.00 -0.01 | 0.00 0.00 | -1.65 -1.65", "O11 | -1.32 0.98 2.78 | 0.01 0.04 -0.02 | 0.02 0.00 | -1.69 -1.71", "O12 | 0.21 -1.66 -3.96 | 0.00 0.00 0.00 | 0.00 0.00 | -1.71 -1.71", "O13 | 0.23 1.02 -3.97 | 0.00 0.00 0.00 | 0.00 0.00 | -1.71 -1.71", "O14 | -2.10 -0.30 -3.97 | 0.00 0.00 0.00 | 0.00 0.00 | -1.71 -1.71", "O15 | -1.34 -1.73 2.81 | -0.01 0.08 -0.04 | 0.73 0.00 | -1.05 -1.71", "Al2 | -0.53 -0.27 3.90 | -0.04 -0.06 -0.11 | 0.01 0.00 | 2.59 2.59", "Al3 | -0.52 -3.03 1.72 | -0.05 0.13 0.08 | 0.01 0.00 | 2.59 2.59", "O16 | 0.18 1.20 4.83 | -0.01 -0.01 -0.02 | 0.00 0.00 | -1.73 -1.72", "Al4 | -3.05 -1.68 3.55 | 0.10 -0.01 -0.04 | 0.01 0.00 | 2.58 2.58", "O17 | 0.18 -4.34 0.46 | -0.01 0.00 0.00 | 0.00 0.00 | -1.73 -1.73", "O18 | -2.20 -2.95 4.78 | -0.04 -0.04 0.08 | 0.11 0.00 | -1.64 -1.73", "O19 | -4.42 -1.68 4.81 | 0.01 -0.01 -0.01 | 0.00 0.00 | -1.73 -1.73"]}, "curves_in_HSE06": {"columns": "x | Q in u½Å | the cell's energy in eV above its own minimum, of Ga_Al–v_Al(-2) | of Ga_Al–v_Al(-3). Brackets mark a point that the curve leaves out, as one charge's electrons are changing their state there or before it, and a dash one that wasn't obtained.", "points": ["-1.60 | -2.45 | 2.610 | 7.255", "-1.18 | -1.81 | 1.406 | 5.158", "-0.78 | -1.20 | 0.605 | 3.477", "-0.39 | -0.59 | 0.147 | 2.142", "0.00 | 0.00 | 0.000 | 1.131", "0.25 | 0.38 | 0.059 | 0.645", "0.50 | 0.77 | 0.228 | 0.291", "0.75 | 1.15 | 0.479 | 0.074", "1.00 | 1.53 | (0.662) | 0.000", "1.35 | 2.06 | (0.834) | 0.147", "1.69 | 2.60 | – | 0.610", "2.04 | 3.13 | – | 1.413", "2.39 | 3.67 | – | 2.616"]}, "repeats": {"HSE06_in_80_sites_at_one_k_point": {"note": "A relaxation energy is a rough one, from an extended curve.", "level_above_valence_band_eV": 2.03, "distance_u½Å": 1.45, "relaxation_energies_eV": [1.3, 1.49], "barriers_eV": {"electron": "over 2.5"}}, "HSE06_in_380_sites_at_one_k_point": {"level_above_valence_band_eV": 1.83, "distance_u½Å": 1.55, "relaxation_energies_eV": [1.0, 1.52], "barriers_eV": {"electron": "over 2.5", "hole": "not found, as the level stops moving"}, "cross_sections_at_300_K_cm²": {"electron": "under 1e-24"}}}, "host_crystal": {"primitive_cell_Å": ["-4.7596 0.0000 0.0000", "2.3798 -4.1219 0.0000", "-2.3798 1.3740 4.3321"], "supercell_matrix": [[-2, -3, -1], [0, 2, -1], [3, 0, -1]], "nearest_image_Å": 12.7, "means_over_directions_in_r²SCAN": {"optical_permittivity": 3.1, "static_permittivity": 10.1, "mean_longitudinal_optical_phonon_meV": 108}, "masses_of_one_band_and_valley_in_HSE06": {"electron": {"density_of_states": 0.38, "harmonic_mean": 0.38}, "hole": {"density_of_states": 2.1, "harmonic_mean": 0.9}}}, "notes_on_the_results": {"notes_with_values_in_HSE06_unless_they_name_another_method": ["In r²SCAN Ga_Al–v_Al(-2) has a partly filled level, so its values are less sure."]}, "run_times": ["HSE06 relaxation and search for lower electronic states in our DFT code, 3 runs (189 atoms): 18 to 22 s each on one H100.", "HSE06 in our DFT code: both charges' relaxations, the points of both curves, and the searches for lower electronic states, 3 runs (79 to 379 atoms): 123 to 645 s each on one H100.", "HSE06 relaxation of the perfect supercell, and band edges in the primitive cell, in our DFT code, 3 runs (80 to 380 atoms): 9 to 22 s each on one H200.", "HSE06 electron–phonon couplings with the band edges in our DFT code, 2 runs (189 to 379 atoms): 112 to 278 s each on one H100.", "DD-r²SCAN in our DFT code: both charges' relaxations, the points of both curves, and the searches for lower electronic states (189 atoms): 244 s on one H100.", "DD-r²SCAN relaxation of the perfect supercell, and band edges in the primitive cell, in our DFT code (190 atoms): 14 s on one H200.", "HISS in our DFT code: both charges' relaxations, the points of both curves, and the searches for lower electronic states (189 atoms): 281 s on one H100.", "HISS relaxation of the perfect supercell, and band edges in the primitive cell, in our DFT code (190 atoms): 28 s on one H200.", "r²SCAN in our DFT code: both charges' relaxations, the points of both curves, and the searches for lower electronic states (189 atoms): 768 s on 32 vCPUs (Intel Xeon 6975P-C).", "r²SCAN relaxation of the perfect supercell, and band edges in the primitive cell, in our DFT code (190 atoms): 12 s on 32 vCPUs (AMD EPYC).", "HSE06 search for the two states' crossing in all coordinates, in our DFT code (189 atoms): 894 s on one H100."]}